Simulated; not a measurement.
{"formula": "BiTiNbO6", "space_group": "P-31c", "property": "elastic stiffness", "method": {"name": "r²SCAN, from the stresses under strains of about 1% with the atoms relaxed, at 0 K", "program": "dft", "known_error": "In our tests of r²SCAN on semiconductors and insulators without moments, the bulk modulus was typically 6% from the measured one (167 crystals), and the shear modulus 4%, mostly too high (57)."}, "notes": ["The constants are the independent ones, in Voigt's notation, with x along a and y in the plane of a and b.", "The first three moduli are a polycrystal's, as Hill's means of Reuss's and Voigt's bounds, and they give the sound speeds and the Debye temperature. The hydrostatic bulk modulus is a single crystal's, in the limit of zero pressure. The minimum conductivity is Cahill's estimate of what vibrations alone would carry in the same solid fully disordered, at high temperature, and isn't the crystal's.", "An elastically stable crystal can still have unstable vibrations.", "The values leave out spin–orbit coupling.", "The remaining notes are on the crystal's structure and ground state.", "With spin–orbit coupling a gap in r²SCAN is usually too narrow, so it needn't be nearer the real one than the gap without."], "values": {"bulk_modulus_GPa": 153, "shear_modulus_GPa": 70.4, "young_modulus_GPa": 183, "poisson_ratio": 0.3, "elastically_stable": true, "elastic_constants_GPa": {"C11": 299, "C12": 137, "C13": 100, "C33": 173, "C44": 73.6, "C15": 24.7}, "density_g_per_cm3": 6.36, "hydrostatic_bulk_modulus_GPa": 145, "bulk_modulus_bounds_GPa": [145, 161], "shear_modulus_bounds_GPa": [66.4, 74.4], "universal_anisotropy_index": 0.71, "bulk_over_shear_modulus": 2.17, "young_moduli_along_x_y_z_GPa": [199, 199, 127], "linear_compressibilities_along_x_y_z_per_TPa": [1.32, 1.32, 4.24], "longitudinal_sound_speed_km_per_s": 6.23, "transverse_sound_speed_km_per_s": 3.33, "mean_sound_speed_km_per_s": 3.72, "debye_temperature_K": 471, "minimum_lattice_thermal_conductivity_W_per_m_K": 1.3}, "structure": {"cell": {"a": 5.216, "c": 9.884}, "sites": [["Bi", "2b", 0, 0, 0], ["Ti", "2c", "1/3", "2/3", 0.25], ["Nb", "2d", "2/3", "1/3", 0.25], ["O", "12i", 0.0036, 0.3707, 0.1412]], "relaxed_in": "r²SCAN", "starting_structure": "a calculated one from the Alexandria database"}, "ground_state": {"method": "r²SCAN", "program": "dft", "energy_above_hull_meV_per_atom": 21, "magnetic_order": "none"}, "notes_on_the_results": {"notes": ["The remaining notes are on the crystal's structure and ground state.", "Another structure of this formula, one from the Materials Project in space group P1, lies 11 meV per atom below the crystal.", "Without spin–orbit coupling, a wide gap in r²SCAN of an oxide of Bi is typically within about 10% of the measured edge of absorption."]}, "run_times": {"this_property": ["r²SCAN relaxation in a fixed cell for the elastic constants, 5 runs (18 atoms, 108 k-points): from 6 s (1 step) to 17 s (6 steps) on 16 vCPUs (AMD EPYC), summing to 71 s."]}}